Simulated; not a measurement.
{"formula": "YTiTaO6", "space_group": "P2_1/c", "property": "dielectric response", "method": {"name": "r²SCAN perturbation theory, at 0 K", "program": "dft", "known_error": "In our tests against measurements, in r²SCAN, electronic permittivities under 5, in transition metals' compounds, were typically 10% off (4 crystals), and static ones from 20 to 40 were 16% off (20, mostly measured at room temperature)."}, "notes": ["The indices and the reflectance, at normal incidence, hold well below the gap and above the vibrations, and the polarisability is by Clausius and Mossotti's relation. A single permittivity is a mean over directions, and the single index and the reflectance follow from the mean electronic permittivity. The principal indices are listed lowest first, and the birefringence is their spread.", "Tensors have x along a and y in the plane of a and b, and a Born tensor is that of the atom at its site's listed position, with a row for each direction of the field. An element's sites are numbered in the structure's order.", "The listed frequencies are harmonic, at Γ and transverse, with each degenerate set given once. Stability away from Γ wasn't calculated.", "The values leave out spin–orbit coupling.", "The remaining notes are on the crystal's structure and ground state.", "In a wide-gap oxide of Ti, V, Nb, Ta, Mo or W, the gap in r²SCAN is typically 0 to 15% below the measured edge of absorption, by our tests."], "caution": "Some of these results are doubtful; see the notes after them.", "values": {"static_permittivity": 21.7, "electronic_permittivity": 4.75, "ionic_permittivity": 16.9, "refractive_index": 2.18, "principal_refractive_indices": [2.121, 2.202, 2.216], "birefringence": 0.095, "reflectance_below_the_gap": 0.138, "electronic_polarisability_Å3_per_formula_unit": 14.0, "static_permittivity_tensor": [[22.0, 0, -0.2], [0, 26.0, 0], [-0.2, 0, 17.0]], "electronic_permittivity_tensor": [[4.84, 0, -0.03], [0, 4.91, 0], [-0.03, 0, 4.5]], "born_charges_e": [{"site": "Y", "mean": 4.32, "tensor": [[3.98, 0.06, -0.02], [-0.14, 5.09, 0.01], [-0.02, 0, 3.9]]}, {"site": "Ti", "mean": 4.93, "tensor": [[5.4, 0.59, 0.17], [0.5, 4.87, -0.1], [-0.46, 0.5, 4.51]]}, {"site": "Ta", "mean": 6.18, "tensor": [[6.47, 0.07, -0.4], [-0.02, 6.17, -0.11], [0.35, 0.65, 5.89]]}, {"site": "O1", "mean": -2.64, "tensor": [[-3.18, -0.79, -0.69], [-0.65, -2.48, 0.05], [-0.48, 0.12, -2.25]]}, {"site": "O2", "mean": -2.43, "tensor": [[-1.9, -0.78, 0.16], [-0.78, -2.82, 1.28], [0.21, 1.2, -2.59]]}, {"site": "O3", "mean": -2.65, "tensor": [[-2.79, -1.26, 0.2], [-0.99, -2.67, 1.17], [0.1, 1.33, -2.49]]}, {"site": "O4", "mean": -2.65, "tensor": [[-3.13, 1.56, -0.16], [1.45, -2.82, 0.9], [-0.2, 1.04, -1.98]]}, {"site": "O5", "mean": -2.44, "tensor": [[-1.78, 0.54, 0.07], [0.69, -2.9, 1.27], [-0.14, 1.27, -2.65]]}, {"site": "O6", "mean": -2.62, "tensor": [[-3.07, 0.56, 0.66], [0.4, -2.44, 0.25], [0.64, 0.19, -2.34]]}], "infrared_active_frequencies_cm-1": [78, 94, 129, 133, 148, 159, 167, 171, 178, 189, 192, 207, 216, 218, 236, 244, 261, 263, 270, 276, 289, 301, 310, 322, 328, 332, 356, 358, 374, 394, 414, 423, 452, 453, 462, 488, 494, 513, 516, 529, 543, 606, 613, 656, 659, 672, 683, 757, 791, 841, 849], "permittivity_that_each_adds": [0.03, 0.09, 0.03, 0.12, 0.34, 2.27, 0.25, 0.01, 1.55, 0.2, 0.21, 0.07, 0.45, 0.13, 0.23, 0.77, 0.03, 2.02, 0.93, 0.02, 0.34, 0.29, 0.46, 0.04, 0.01, 0.79, 0.01, 1.05, 0.37, 0.53, 0.58, 0.0, 0.06, 0.21, 0.31, 0.12, 0.05, 0.07, 0.3, 0.63, 0.13, 0.01, 0.03, 0.1, 0.14, 0.12, 0.31, 0.0, 0.08, 0.01, 0.0], "other_optical_frequencies_cm-1": [71, 76, 114, 132, 134, 142, 152, 154, 161, 166, 178, 191, 194, 216, 221, 228, 234, 254, 255, 258, 264, 280, 283, 292, 293, 318, 322, 334, 346, 361, 380, 394, 408, 416, 416, 443, 454, 467, 470, 478, 503, 526, 537, 596, 621, 623, 669, 673, 686, 775, 803, 852, 853, 861], "highest_polar_longitudinal_frequency_cm-1": 860}, "measured": ["Measured on YTiTaO6 (Pbcn): static permittivity 22.1 (ceramic, microwave frequency).", "Measured on YTiTaO6 (alloy, Pbcn): static permittivity 22.1 (98% dense, microwave post resonator)."], "structure": {"cell": {"a": 5.186, "b": 14.627, "c": 5.573, "beta": 90.4}, "sites": [["Y", "4e", 0.2463, 0.0002, 0.2328], ["Ti", "4e", 0.1831, 0.6646, 0.187], ["Ta", "4e", 0.3217, 0.1691, 0.6776], ["O", "4e", 0.034, 0.0926, 0.5598], ["O", "4e", 0.0838, 0.5871, 0.41], ["O", "4e", 0.1483, 0.2396, 0.3662], ["O", "4e", 0.3566, 0.7419, 0.861], ["O", "4e", 0.4159, 0.0852, 0.9089], ["O", "4e", 0.4656, 0.5932, 0.0661]], "relaxed_in": "r²SCAN", "starting_structure": "a guess, made by putting other elements into another crystal's structure, and relaxing or resizing it with learned potentials"}, "ground_state": {"method": "r²SCAN", "program": "dft", "energy_above_hull_meV_per_atom": 0, "magnetic_order": "none"}, "notes_on_the_results": {"notes": ["The k-mesh may be coarse for the vibrations. It wasn't refined further, since a small error in their forces would change the static permittivity by under 4%.", "Of the 16.9 that the ions add to the mean permittivity, 2.27 comes from the vibration at 159 cm⁻¹ (kinetic energy 41% Y, 41% O and 17% Ta), 2.02 from that at 263 cm⁻¹ (70% O and 16% Y) and 1.55 from that at 178 cm⁻¹ (36% Ta, 36% Y and 26% O). The lowest vibration that adds 0.1 or more is at 133 cm⁻¹ (69% Ta, 14% Y and 11% Ti), and adds 0.12. The polar vibrations' mean frequency, weighted by what each adds and taken over inverse squares, is 232 cm⁻¹.", "The lowest optical vibration's kinetic energy is 68% Ta and 22% O, and the highest one's 85% O and 12% Ti.", "The structure's symmetry forbids piezoelectricity."]}, "run_times": {"this_property": ["r²SCAN DFPT Γ-point phonons, permittivity and Born charges with their ground state (36 atoms, 24 k-points, further k-points of its own for the field's response): 2.9 min on 16 vCPUs (Intel Xeon)."]}}